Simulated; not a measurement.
{"reaction": "Fe(C6H6)(cod) → Fe(C6H6) + cod", "what": "Loss of cod from (benzene)(1,5-cyclooctadiene)iron as a neutral molecule, in the gas", "ligands": {"C6H6": "benzene", "cod": "1,5-cyclooctadiene"}, "about": "Each species is calculated as one uncharged molecule in vacuum, in its lowest form found, whatever its form in a real solid, liquid or vapour. Molecules are chosen to fill series, and some have never been made.", "series": ["Loss of L from Fe(C6H6)L as a neutral molecule, in the gas"], "method": {"program": "The DFT code, in Gaussian basis sets, with all electrons and scalar relativity (X2C).", "structures": "Shapes, conformers and spins were searched with the learned potential OrbMol-v2. The lowest few of each spin were then relaxed in PBE0-D3(BJ), which also gave the harmonic vibrations. That used x2c-TZVPPall on C and H, and the energies' basis on other atoms.", "energies": "Single points on those structures, each with a search for lower electronic states, in x2c-TZVPPall (quadruple zeta from K on) with added diffuse functions, and with no counterpoise correction. Open shells are unrestricted, and so is a singlet where that lowers it. Each species has the spin that is lowest in ωB97M-V, which is the main method. ωB97M(2) is a double hybrid. Its second-order term can fail badly for a partly filled d shell, above all in the first row.", "CCSD(T)": "On restricted Hartree–Fock orbitals, in x2c-TZVPPall, plus MP2's change on going to x2c-QZVPPall with added diffuse functions. Hf to Hg instead have cc-pwCVTZ-PP and cc-pwCVQZ-PP, with core potentials. The valence is correlated, with any shells just under it, and the rest is frozen. It isn't extrapolated to a complete basis. Where CCSD(T)'s reference wasn't Hartree–Fock's lowest determinant, both runs of MP2 kept that reference, by maximum overlap. ", "thermal_terms": "An ideal gas at 1 bar, of rigid rotors with PBE0-D3(BJ)'s unscaled harmonic vibrations. The entropy of modes under about 100 cm⁻¹ is damped by Grimme's formula. Only one conformer counts, so entropies and free energies of floppy molecules are rough. All the methods share these terms, and the spin–orbit shift.", "charges_and_bond_orders": "Intrinsic charges and spin populations come from the DFT code's own form of intrinsic atomic orbitals, and bond orders are Wiberg–Mayer indices in similar orbitals.", "spin_orbit_coupling": "Only degenerate radicals' first-order lowering is counted, from their PBE0 orbitals, or for a free atom from the DFT code's built-in PBE atom."}, "check_against_measurements": "This reaction counts as unchecked, as the check had too few cases like it. On 25 measured binding enthalpies of neutral ligands (mostly CO on transition metals, and amines and ethers on group 13), ωB97M-V is off by a mean of 13 kJ/mol (12%), and misses the marks that were set beforehand.", "check_of_the_search": "Of 139 random reactions that were searched again, with 2.5 times the effort and other random starts, 0 of 263 species and 2 of 32 saddles came out over 4 kJ/mol lower. The largest fall in a barrier was 41 kJ/mol (13%). The reaction enthalpies moved by a mean of 0.1 kJ/mol (0.04%). That leaves out 1 whose repeat hadn't ended.", "doubts": ["Some of these results are doubtful; see the notes after them."], "products_less_reactants": {"enthalpy_at_298_K_kJ_per_mol": {"ωB97M-V": 201.2, "PBE0-D3(BJ)": 200.2, "r²SCAN-D4": 264.8, "ωB97M(2)": 411.2, "CCSD(T)": 274.2}, "agreement": "The 5 values agree on its sign. They span 211 kJ/mol, or 105% of ωB97M-V's.", "its_parts_kJ_per_mol": {"ωB97M-V electronic energy": 211.2, "spin–orbit shift": 0.0, "PBE0-D3(BJ) zero-point energy": -13.6, "heating to 298 K": 3.7}, "PBE0-D3(BJ)_entropy_at_298_K_J_per_mol_K": 214, "ωB97M-V_Gibbs_energy_at_1_bar_kJ_per_mol": {"298 K": 137, "500 K": 93, "700 K": 50}, "D3(BJ)_dispersion's_part_of_PBE0's_value_kJ_per_mol": 33.2}, "the_broken_bond_in_PBE0-D3(BJ)": {"ligand": "cod", "binds": "by 4 of its 4 possible donor atoms", "distances_Å": {"Fe–C": [2.037, 2.037, 2.045, 2.045]}, "sum_of_those_bonds'_orders": 2.02, "ligand's_intrinsic_charge_e": -0.5, "ligand's_Bader_charge_e": -0.49, "electronic_energy_to_part_the_unrelaxed_fragments_kJ_per_mol": 358, "their_relaxation_afterwards_kJ_per_mol": {"the rest": -9, "the ligand": -138}}, "ceilings_on_the_rate": {"method": "A rough ceiling, as no path was searched: the equilibrium constant, times the rate at which the two products would rejoin if every collision of hard spheres 5 Å across did so, and at most kT/h. A barrier to rejoining, a change of spin or the need to line up makes the real rate lower, perhaps by powers of ten. It's the forward rate alone, in the high-pressure limit, so a small molecule at a reactor's pressure can be far slower, and a surface far faster. The rates aren't checked against measurements, and an error of 10 kJ/mol changes one 8-fold at 300 °C. The methods share their entropies, whose error can be tenfold too, and isn't in the spread.", "200 °C": {"log10_of_the_rate_per_s": {"ωB97M-V": -1.3, "PBE0-D3(BJ)": -1.2, "r²SCAN-D4": -8.3, "ωB97M(2)": -24.4, "CCSD(T)": -9.3}, "spread_across_methods_in_powers_of_ten": 23.3, "in_ωB97M-V": {"set_by": "the products' parting", "ΔH_kJ_per_mol": 200, "log10_of_the_prefactor_of_exp(−ΔH/RT)_per_s": 20.9}}, "300 °C": {"log10_of_the_rate_per_s": {"ωB97M-V": 2.6, "PBE0-D3(BJ)": 2.7, "r²SCAN-D4": -3.2, "ωB97M(2)": -16.6, "CCSD(T)": -4.1}, "spread_across_methods_in_powers_of_ten": 19.2, "in_ωB97M-V": {"set_by": "the products' parting", "ΔH_kJ_per_mol": 199, "log10_of_the_prefactor_of_exp(−ΔH/RT)_per_s": 20.8}}, "400 °C": {"log10_of_the_rate_per_s": {"ωB97M-V": 5.3, "PBE0-D3(BJ)": 5.3, "r²SCAN-D4": 0.3, "ωB97M(2)": -11.0, "CCSD(T)": -0.4}, "spread_across_methods_in_powers_of_ten": 16.4, "in_ωB97M-V": {"set_by": "the products' parting", "ΔH_kJ_per_mol": 198, "log10_of_the_prefactor_of_exp(−ΔH/RT)_per_s": 20.7}}}, "species": [{"species": "Fe(C6H6)(cod)", "name": "(benzene)(1,5-cyclooctadiene)iron", "formula": "C14H18Fe", "spin": "singlet", "spins_tried": ["singlet", "triplet"], "starts_relaxed": {"by the learned potential": 38, "by DFT, until clearly higher": 3}, "in_PBE0-D3(BJ)": {"bonds_to_the_centre": [{"ligand": "C6H6", "count": 1, "binds": "by 6 of its 6 possible donor atoms", "distances_Å": {"Fe–C": [2.066, 2.067, 2.091, 2.091, 2.092, 2.092]}, "sum_of_those_bonds'_orders": 1.72, "ligand's_intrinsic_charge_e": -0.22}, {"ligand": "cod", "count": 1, "binds": "by 4 of its 4 possible donor atoms", "distances_Å": {"Fe–C": [2.037, 2.037, 2.045, 2.045]}, "sum_of_those_bonds'_orders": 2.02, "ligand's_intrinsic_charge_e": -0.5}], "angles_degrees": {"C6H6–Fe–cod": [180]}, "centre's_charge_e": {"intrinsic": 0.71, "Bader": 0.72}, "dipole_moment_D": 1.51, "highest_filled_level_eV": -5.18, "orbital_gap_eV": 4.92, "zero_point_energy_kJ_per_mol": 752.2, "entropy_at_298_K_J_per_mol_K": 446, "strongest_harmonic_infrared_bands_[cm⁻¹,km/mol]": [[885, 60], [2995, 163], [3056, 134], [3088, 56], [3138, 95]], "atoms_Å": "Fe 0.000 0.000 0.000; C -1.296 -0.851 1.405; C -0.090 -1.558 1.391; C 1.121 -0.847 1.515; C 1.138 0.554 1.666; C -0.068 1.263 1.665; C -1.278 0.553 1.527; H -2.234 -1.366 1.244; H -0.079 -2.628 1.233; H 2.059 -1.375 1.395; H 2.082 1.081 1.704; H -0.073 2.343 1.714; H -2.204 1.104 1.416; C 0.110 -1.266 -2.733; C -1.355 -0.938 -2.469; C -1.490 0.099 -1.386; C -0.794 1.320 -1.346; C 0.156 1.766 -2.438; C 1.590 1.379 -2.093; C 1.625 0.152 -1.219; C 0.939 -1.046 -1.484; H 0.210 -2.303 -3.062; H 0.505 -0.657 -3.550; H -1.871 -0.625 -3.387; H -1.866 -1.842 -2.127; H -2.456 0.082 -0.886; H -1.276 2.130 -0.805; H 0.080 2.847 -2.571; H -0.147 1.328 -3.392; H 2.055 2.196 -1.534; H 2.200 1.242 -2.996; H 2.535 0.064 -0.631; H 1.372 -1.949 -1.063"}}, {"species": "Fe(C6H6)", "name": "(benzene)iron", "formula": "C6H6Fe", "spin": "triplet", "⟨S²⟩_in_ωB97M-V": 2.182, "spins_tried": ["singlet", "triplet", "quintet"], "electronic_energies_of_other_low_spins_over_this_one_kJ_per_mol": {"quintet": {"ωB97M-V": 27.8, "PBE0-D3(BJ)": 15.6, "r²SCAN-D4": 34.0, "ωB97M(2)": 101.6}, "broken-symmetry singlet (a mixture of spins, with ⟨S²⟩ = 1.00 in ωB97M-V)": {"ωB97M-V": 67.1, "PBE0-D3(BJ)": 67.2, "r²SCAN-D4": 59.8, "ωB97M(2)": 32.6}}, "starts_relaxed": {"by the learned potential": 90, "by DFT, until clearly higher": 3}, "in_PBE0-D3(BJ)": {"bonds_to_the_centre": [{"ligand": "C6H6", "count": 1, "binds": "by 6 of its 6 possible donor atoms", "distances_Å": {"Fe–C": [2.054, 2.054, 2.054, 2.054, 2.054, 2.054]}, "sum_of_those_bonds'_orders": 2.04, "ligand's_intrinsic_charge_e": -0.73}], "centre's_charge_e": {"intrinsic": 0.73, "Bader": 0.65}, "centre's_intrinsic_spin_population": 2.4, "dipole_moment_D": 2.03, "highest_filled_level_eV": -4.51, "orbital_gap_eV": 2.91, "zero_point_energy_kJ_per_mol": 263.9, "entropy_at_298_K_J_per_mol_K": 311, "strongest_harmonic_infrared_bands_[cm⁻¹,km/mol]": [[336, 6], [785, 132], [830, 14], [1007, 41], [3206, 60]], "atoms_Å": "Fe 0.000 0.000 0.000; C 0.401 -1.148 -1.655; C -0.405 -0.033 -2.013; C -1.588 0.254 -1.278; C -1.964 -0.573 -0.184; C -1.157 -1.688 0.174; C 0.025 -1.976 -0.561; H 1.315 -1.352 -2.198; H -0.105 0.612 -2.829; H -2.188 1.118 -1.534; H -2.850 -0.339 0.392; H -1.429 -2.302 1.024; H 0.653 -2.808 -0.271"}}, {"species": "cod", "name": "1,5-cyclooctadiene", "formula": "C8H12", "smiles": "C1=C\\CC/C=C\\CC/1", "spin": "singlet"}], "notes_on_the_results": {"doubts": ["ωB97M-V's reaction energy is 73 kJ/mol below CCSD(T)'s 284 (both electronic), so the main value is unsure.", "The reaction energy by ωB97M(2) lies 146 kJ/mol outside the range of ωB97M-V, PBE0-D3(BJ) and r²SCAN-D4. Either side may be wrong, as where one determinant describes a species badly.", "In ωB97M-V, Fe(C6H6) is a mixture of spins (⟨S²⟩ is 2.18, against 2.00 for a pure triplet), and its energy isn't corrected for that.", "The DFT code warned of Fe(C6H6) in CCSD(T) (reference not lowest), so that method's value is less sure."]}, "run_times": ["search over shapes, conformers and spins, with the learned potential OrbMol-v2, 3 runs (13 to 33 atoms): 30 to 412 s each on 4 vCPUs (AMD EPYC, Intel Xeon).", "PBE0-D3(BJ) relaxations and vibrations, in the DFT code (33 atoms): 1,556 s on 16 vCPUs (AMD EPYC).", "single points in four functionals, with PBE0's charges and bond orders, in the DFT code (33 atoms): 1,148 s on 16 vCPUs (AMD EPYC).", "PBE0-D3(BJ) relaxations and vibrations, in the DFT code, 2 runs (13 to 20 atoms): 44 to 1,832 s each on 8 vCPUs (AMD EPYC).", "single points in four functionals, with PBE0's charges and bond orders, in the DFT code, 4 runs (13 to 20 atoms): 51 to 771 s each on 8 vCPUs (AMD EPYC).", "CCSD(T) in a triple-zeta basis, and MP2 in a quadruple-zeta one, in the DFT code (33 atoms): 201 s on one H200.", "CCSD(T) in a triple-zeta basis, and MP2 in a quadruple-zeta one, in the DFT code, 3 runs (13 to 20 atoms): 336 to 1,893 s each on 16 vCPUs (AMD EPYC).", "PBE0-D3(BJ) single points of the two unrelaxed fragments, in the DFT code (13 atoms): 25 s on 8 vCPUs (AMD EPYC)."]}